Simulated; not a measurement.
{"formula": "V2Ir5Pd", "space_group": "Amm2", "property": "Bader charges", "method": {"name": "r²SCAN, with Bader's analysis of the density", "program": "our DFT code", "known_error": "In our tests on over 100 crystals, our DFT code's and VASP's mean charges of an element differed by 0.01 e in the median, and by about 0.3 e at most, in perchlorates, where our DFT code's match a calculation with all the electrons."}, "notes": ["A Bader charge is not an oxidation state: in a salt it's usually smaller, and in an alloy it also counts how the atoms share the space.", "Our own script averages the atoms' charges, and gives any maximum of the density on a bond between two like atoms of a non-metal or metalloid to those atoms.", "Electrons between the atoms, as in an electride, count as an atom's unless the density has a maximum there.", "The values leave out spin–orbit coupling."], "values": {"mean_charges_e": {"V": 1.38, "Ir": -0.5, "Pd": -0.27}, "mean_basin_volumes_Å3": {"V": 8.6, "Ir": 15.9, "Pd": 14.0}}, "structure": {"cell": {"a": 4.33, "b": 5.453, "c": 9.38}, "sites": [["V", "2a", 0, 0, 0], ["V", "2b", 0.5, 0, 0.3244], ["Ir", "2a", 0, 0, 0.4939], ["Ir", "4d", 0, 0.2489, 0.2448], ["Ir", "4e", 0.5, 0.2494, 0.077], ["Pd", "2b", 0.5, 0, 0.83]], "relaxed_in": "r²SCAN", "starting_structure": "a calculated one from the Open Quantum Materials Database"}, "ground_state": {"method": "r²SCAN", "program": "our DFT code", "energy_above_hull_meV_per_atom": 56, "magnetic_order": "none"}, "run_times": {"this_property": ["Our DFT code, r²SCAN single point with Bader charges (8 atoms, 864 k-points): 88 s on 4 vCPUs (Intel Xeon)."]}}